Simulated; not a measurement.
{"formula": "Tl5PaS5", "space_group": "C2/m", "property": "band gap", "method": {"name": "HSE06, without phonons or spin–orbit coupling, but for the values that name the coupling", "program": "dft", "known_error": "In our three tests on gaps that end in an empty f level, HSE06 without spin–orbit coupling lay 0 to 1.1 eV above the measured optical gap."}, "notes": ["HSE06's band edges were sought on its k-mesh, at points where the ground state's bands lie at or near their edges, and where its own levels pointed to a narrower gap. So a place that symmetry doesn't fix is usually taken from those bands, and is only rough.", "The change that spin–orbit coupling makes to the gap is from HSE06 made self-consistent with it.", "Coordinates of k are in the reciprocal axes of the conventional cell.", "The remaining notes are on the crystal's structure and ground state.", "Few compounds of Pa have been made, so a missing competing phase is likelier than usual."], "structure": {"cell": {"a": 13.668, "b": 5.731, "c": 8.911, "beta": 114.21}, "sites": [["Tl", "2a", 0, 0, 0], ["Tl", "4i", 0.2941, 0, 0.1932], ["Tl", "4i", 0.3552, 0, 0.7083], ["Pa", "2c", 0, 0, 0.5], ["S", "2d", 0, 0.5, 0.5], ["S", "4i", 0.1358, 0, 0.802], ["S", "4i", 0.1587, 0, 0.4073]], "relaxed_in": "r²SCAN+rVV10", "starting_structure": "a calculated one from the Alexandria database"}, "values": {"band_gap_eV": 1.85, "gap_type": "indirect", "valence_top_at": "zone-boundary point k = (0.5, 0.5, 0)", "conduction_bottom_at": "near k = (0.19, 0.24, 0.09)", "least_direct_gap_eV": 2.12, "least_direct_gap_at": "zone-boundary point k = (0.5, 0.5, 0)", "band_gap_with_spin_orbit_eV": 1.73, "least_direct_gap_with_spin_orbit_eV": 2.01}, "ground_state": {"method": "r²SCAN+rVV10", "program": "dft", "energy_above_hull_meV_per_atom": 21, "band_gap_eV": 1.43, "band_gap_with_spin_orbit_eV": 1.32, "magnetic_order": "none"}, "run_times": {"this_property": ["HSE06 single point with band energies, 2 runs (11 atoms): 91 s (15 k-points, bands at 4 k-points) and 3.2 min (60 k-points, bands at 5 k-points) on 16 vCPUs (Intel Xeon).", "HSE06+SOC single point with band energies (11 atoms, 15 k-points, bands at 4 k-points): 6.1 min on 16 vCPUs (Intel Xeon).", "Together these used 2.9 vCPU-hours."]}}